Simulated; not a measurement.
{"formula": "TiGa3", "space_group": "I4/mmm", "property": "orbital make-up of the electronic states", "method": {"name": "r²SCAN, with Löwdin's projections of the states", "program": "our DFT code", "known_error": "In our tests on 61 crystals, our DFT code and VASP agreed within 0.05 eV on a centre and 1 point on a share nine times in ten, but another choice of orbitals often changes a share by 10 to 60% of itself, and typically moves a centre by 0.1 eV, or by 0.3 for an early metal's d and 0.7 for a metal's p."}, "notes": ["Our DFT code projects the states on free atoms' orbitals, made orthogonal by Löwdin's method, and our own script averages over energy, so counts and shares are approximate.", "A shell's centre is the mean energy of the middle 80% of its filled states, over all its element's atoms, and its marks are the means around their 10% and 90% points. Its count includes its share of the bonds, so a formally empty shell has one too.", "Energies are from the Fermi level, and states are counted down to −17 eV. A shell may have gaps between its marks, so its centre is a mean and needn't be a level. Weight in a distant band can pull a mark far out, and the centre too.", "Densities of states are of both spins, and are converged to about 5%, except beside narrow peaks and in dips. Those at the Fermi level are averaged over about 0.1 eV, so beside a steep edge they take in its tail.", "The rest of the states lies in shells that aren't named, such as most elements' outer s, or in no orbital, as between the atoms. Most metals' empty p shells aren't projected on, so their neighbours' counts and shares take in part of that weight."], "values": {"filled_shells": {"Ti 3d": {"electrons_per_atom": 3.1, "centre_eV": -1.58, "lower_mark_eV": -5.1, "upper_mark_eV": -0.3}, "Ga 4s": {"electrons_per_atom": 1.0, "centre_eV": -6.33, "lower_mark_eV": -10.4, "upper_mark_eV": -2.2}, "Ga 4p": {"electrons_per_atom": 2.1, "centre_eV": -3.91, "lower_mark_eV": -9.0, "upper_mark_eV": -0.9}}, "states_at_the_fermi_level_per_eV_per_atom": 0.33, "mean_states_per_eV_per_atom_in_ranges_from_the_fermi_level": {"−1.5 to 0 eV": 0.57, "−0.3 to 0 eV": 0.38, "0 to 0.3 eV": 0.3, "0 to 1.5 eV": 0.33}, "shares_at_the_fermi_level_percent": {"Ti 3d": 67, "Ga 4p": 27, "Ga 4s": 4, "the rest": 2}, "states_at_the_fermi_level_per_eV_per_atom_of_its_element": {"Ti 3d": 0.88, "Ga 4s": 0.017, "Ga 4p": 0.12}}, "structure": {"cell": {"a": 3.761, "c": 8.733}, "sites": [["Ti", "2a", 0, 0, 0], ["Ga", "2b", 0, 0, 0.5], ["Ga", "4d", 0, 0.5, 0.25]], "relaxed_in": "r²SCAN", "starting_structure": "a measured one from the Crystallography Open Database"}, "ground_state": {"method": "r²SCAN", "program": "our DFT code", "energy_above_hull_meV_per_atom": 0, "magnetic_order": "none"}, "notes_on_the_results": {"notes": ["Within 1.5 eV of the Fermi level the density of states, per eV and atom and averaged over about 0.1 eV, is highest (0.82) at the upper end of that range. Within 1.5 eV of the Fermi level it is lowest (0.20) at +1.05 eV."]}, "run_times": {"this_property": ["Our DFT code, r²SCAN single point with density of states (4 atoms, 10×10×10 k-mesh, 19×19×19 k-mesh for the density of states): 24 s on 4 vCPUs (Intel Xeon)."]}}